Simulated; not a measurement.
{"formula": "SrSnS2F", "space_group": "P4/nmm", "property": "optical response and colour of a metal", "method": {"name": "r²SCAN", "program": "dft", "known_error": "In our tests on 21 metals, its reflectance near 633 nm missed the measured one by 4 percentage points in the median, but by 19 to 28 in copper, TiN and AuAl₂, and in an earlier test by 38 in VN."}, "notes": ["The spectrum is that of independent particles, without local fields or spin–orbit coupling. The free electrons' damping isn't calculated, but taken as 0.1 eV. The transitions between bands are smeared by 0.1 eV, and their lifetimes, which would smooth peaks and dips, are left out.", "A reflectance is a flat surface's at normal incidence, and the colour is that of its mirror reflection in daylight. They and ε are means over polarisations. The film is free-standing and has that mean ε, and the sunlight is AM1.5G. The sphere is far smaller than the wavelength, and a value for a range is a mean over photon energy. The dip is the lowest clear local minimum from 390 to 750 nm, and its place is only rough.", "The lowest plasmon is taken as the first energy at which ε₁ rises through zero with an ε₂ under 2, or under 5 if that zero is sharp. The strongest peak of energy loss can lie far higher."], "values": {"unscreened_plasma_energy_of_free_electrons_eV": 3.53, "least_unscreened_plasma_energy_over_polarisations_eV": 0.08, "polarisation_of_plasmon_and_onset": "across c", "lowest_plasmon_eV": 1.45, "interband_onset_eV": 1.52, "width_of_clear_window_above_plasmon_eV": 0.06, "reflectance_percent": {"450 nm": 22, "550 nm": 17, "633 nm": 24, "650 nm": 24}, "permittivity_at_633_nm": {"ε1": 3.8, "ε2": 4.9}, "dip_in_reflectance": {"wavelength_nm": 520, "reflectance_percent": 14}, "interband_ε2": {"0.5 eV": 1.5, "0.75 eV": 0.01, "1 eV": 0.25, "1.25 eV": 0.86, "1.5 eV": 1.6, "2 eV": 4.7, "3 eV": 4.8, "5 eV": 4.9}, "colour_CIELAB": {"L*": 51, "a*": 15, "b*": -4, "C*": 15}, "sunlight_absorbed_by_an_opaque_piece_percent": 65, "daylight_through_a_10_nm_film_percent": 71, "width_of_hyperbolic_range_eV": 1.08, "absorption_of_a_small_sphere_in_water_um2_per_um3": {"400 to 700 nm": 12, "700 to 1350 nm": 16}, "mean_interband_ε2_from_800_to_2500_nm": 0.65}, "structure": {"origin_choice": 2, "cell": {"a": 3.918, "c": 13.925}, "sites": [["Sr", "2c", 0.25, 0.25, 0.1066], ["Sn", "2c", 0.25, 0.25, 0.6264], ["S", "2c", 0.25, 0.25, 0.3997], ["S", "2c", 0.25, 0.25, 0.7994], ["F", "2a", 0.75, 0.25, 0]], "relaxed_in": "r²SCAN", "starting_structure": "a calculated one from the Alexandria database"}, "ground_state": {"method": "r²SCAN", "program": "dft", "energy_above_hull_meV_per_atom": 81, "magnetic_order": "none"}, "notes_on_the_results": {"notes": ["The free electrons' plasma energy is 3.53 eV (4.3 across c and 0.1 along c). The plasmon is given for light polarised across c, where the crystal conducts best. With the transitions between bands, the lowest plasmon lies at 1.45 eV, where that polarisation's ε₁ rises through zero and ε₂, with the free electrons' part, is 1.3. By axis, the lowest plasmons are: 1.45 eV across c and none under 8 eV along c.", "Up to 8 eV, the mean ε₂ of the transitions between bands has 5 peaks, of which the lowest in energy and the most prominent are 1.5 at 0.5 eV, 4.7 at 2.0 eV, 5.5 at 3.3 eV and 6.8 at 6.1 eV. For light polarised across c, the ε₂ of the transitions between bands first reaches 1 at 1.52 eV. It stays under 1 from the plasmon up to 1.51 eV, which is a clear window of 0.06 eV, less than the transitions are smeared by.", "At 633 nm, depending on the polarisation, it reflects 25% across c and 22% along c, a contrast of 3 points.", "Between 0.5 and 5 eV, a small sphere of it in water absorbs with its most prominent peak at 1.27 eV, where its cross-section for each volume is 67 μm² per μm³ and ε is −3.4 + 1.4i for the polarisation that absorbs most. The sphere's plasmon needs ε₁ near −3.5 and a small ε₂.", "From 0.3 eV, the lowest energy that is looked at, to 1.38 eV the crystal is hyperbolic: ε₁ is negative for one polarisation and positive for another, and in both larger in size than ε₂. The loss matters least at 0.84 eV, where ε is −19 + 3.1i across c and 7.5 + 0.01i along c. Its upper end is set by the negative ε₁, and just beyond it ε is −1.1 + 1.3i across c."]}, "run_times": {"this_property": ["r²SCAN single point with independent-particle optics (10 atoms, 288 k-points, 115 bands, k·p interpolation between the k-points): 67 s on 4 vCPUs (AMD EPYC)."]}}